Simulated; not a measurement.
{"formula": "CaNi5P3", "space_group": "Cmcm", "property": "optical response and colour of a metal", "method": {"name": "r²SCAN", "program": "dft", "known_error": "In our tests on 21 metals, its reflectance near 633 nm missed the measured one by 4 percentage points in the median, but by 19 to 28 in copper, TiN and AuAl₂, and in an earlier test by 38 in VN."}, "notes": ["The spectrum is that of independent particles, without local fields or spin–orbit coupling. The free electrons' damping isn't calculated, but taken as 0.1 eV. The transitions between bands are smeared by 0.1 eV, and their lifetimes, which would smooth peaks and dips, are left out.", "A reflectance is a flat surface's at normal incidence, and the colour is that of its mirror reflection in daylight. They and ε are means over polarisations. The film is free-standing and has that mean ε, and the sunlight is AM1.5G. The sphere is far smaller than the wavelength, and a value for a range is a mean over photon energy.", "The lowest plasmon is taken as the first energy at which ε₁ rises through zero with an ε₂ under 2, or under 5 if that zero is sharp. The strongest peak of energy loss can lie far higher. Over 8 eV ε₁ often grazes zero, so the plasmon can be many eV wide, and another zero could have counted. Its energy hasn't been tested against measurement."], "structure": {"cell": {"a": 3.538, "b": 11.588, "c": 11.409}, "sites": [["Ca", "4c", 0, 0.1602, 0.25], ["Ni", "4a", 0, 0, 0], ["Ni", "8f", 0, 0.1988, 0.5705], ["Ni", "8f", 0, 0.4513, 0.1449], ["P", "4c", 0, 0.8833, 0.25], ["P", "8f", 0, 0.3811, 0.5404]], "relaxed_in": "r²SCAN", "starting_structure": "a calculated one from the Alexandria database"}, "values": {"unscreened_plasma_energy_of_free_electrons_eV": 2.55, "least_unscreened_plasma_energy_over_polarisations_eV": 2.2, "polarisation_of_plasmon_and_onset": "along a", "lowest_plasmon_eV": 18.75, "interband_onset_eV": null, "reflectance_percent": {"450 nm": 46, "550 nm": 55, "633 nm": 53, "650 nm": 53}, "permittivity_at_633_nm": {"ε1": -0.88, "ε2": 17}, "interband_ε2": {"0.5 eV": 63, "0.75 eV": 37, "1 eV": 31, "1.25 eV": 28, "1.5 eV": 24, "2 eV": 17, "3 eV": 8.3, "5 eV": 6.4}, "plasmonic_quality_−ε1/ε2_at_633_nm": 0.05, "colour_CIELAB": {"L*": 78, "a*": -4, "b*": 8, "C*": 8}, "sunlight_absorbed_by_an_opaque_piece_percent": 44, "daylight_through_a_10_nm_film_percent": 28, "width_of_hyperbolic_range_eV": 0.0, "absorption_of_a_small_sphere_in_water_um2_per_um3": {"400 to 700 nm": 22, "700 to 1350 nm": 5.6}, "mean_interband_ε2_from_800_to_2500_nm": 34}, "ground_state": {"method": "r²SCAN", "program": "dft", "energy_above_hull_meV_per_atom": 0, "magnetic_order": "none"}, "notes_on_the_results": {"notes": ["The free electrons' plasma energy is 2.55 eV (3.1 along a, 2.2 along b and 2.2 along c). The plasmon is given for light polarised along a, where the crystal conducts best. That polarisation's ε₁ first rises through zero at 1.10 eV, but with an ε₂ of 19 that is too damped to count as a plasmon. The lowest zero that is sharp, or has little loss, is the plasmon at 18.75 eV.", "For light polarised along a, the ε₂ of the transitions between bands is already over 1 at 0.3 eV, the lowest energy that is looked at, so no onset is given. A clear window, in which it stays under 1 just above the plasmon, is looked for only where the plasmon lies under 5 eV.", "At 633 nm, by axis, ε is −0.24 + 15i along a, −4.1 + 17i along b and 1.7 + 20i along c. Depending on the polarisation, it reflects 50% along a, 56% along b and 52% along c, a contrast of 7 points by the unrounded values.", "The absorption of a small sphere of it in water has no strong, clear peak between 0.5 and 5 eV, but rises to 47 μm² per μm³ by 5 eV. The sphere's plasmon needs ε₁ near −3.5 and a small ε₂.", "From 0.63 eV to 2.12 eV, ε₁ is negative for one polarisation and positive for another, and that is the widest of several such stretches. But to count as hyperbolic it has to be larger in size than ε₂ in both, and no such range is 0.05 eV wide. Within that stretch it comes nearest at 1.24 eV, where ε is 5.5 + 22i along a, −12 + 38i along b and 5.3 + 27i along c."]}, "run_times": {"this_property": ["r²SCAN single point with independent-particle optics (18 atoms, 288 k-points, 144-point k-mesh for the optics, 251 bands, k·p interpolation between the k-points): 77 s on 16 vCPUs (AMD EPYC)."]}}